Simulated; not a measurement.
{"formula": "Na2LuMoO4(PO4)", "space_group": "Ibca", "property": "point defect", "of": {"defect": "Mo vacancy"}, "method": {"name": "r²SCAN supercell at one k-point, searched from several starting structures in PBEsol, corrected for its size, and set against HSE06's band edges", "program": "VASP 6.6.1, with our DFT code for the band edges and the permittivity, and pydefect 0.10.1 for the correction"}, "notes": ["Charges from +2 to −6 were calculated, in a supercell of 104 atoms whose images lie 11.3 Å apart. There, at one mean-value k-point, away from Γ, VASP relaxed 53 defect structures with PBEsol, and then, with r²SCAN, the best at each charge that the defect held. A relaxation stops, often at its first step in the second functional, once it is predicted to gain under 4 meV more in the first or 8 meV in the second, and that gain is counted. One that runs out of steps may have up to 50 meV left. The size correction (after Kumagai and Oba) uses a static permittivity of 6 to 26 by axis.", "The remaining notes are on the crystal's structure and ground state.", "In a wide-gap oxide of Ti, V, Nb, Ta, Mo or W, the gap in r²SCAN is typically 0 to 15% below the measured edge of absorption, by our tests."], "caution": "Some of these results are doubtful; see the notes after them.", "values": {"stable_charges": null, "transition_levels": null, "formation_energy_with_fermi_level_at_valence_band_top_eV": null, "formation_energy_with_fermi_level_in_mid_gap_eV": null}, "structure": {"cell": {"a": 6.772, "b": 11.962, "c": 17.936}, "sites": [["Na", "16f", 0.0077, 0.0588, 0.1536], ["Lu", "8d", 0.25, 0.3207, 0], ["Mo", "8e", 0, 0.25, 0.3239], ["P", "8d", 0.25, 0.0676, 0], ["O", "16f", 0.0387, 0.1296, 0.7701], ["O", "16f", 0.0728, 0.1482, 0.0069], ["O", "16f", 0.214, 0.2278, 0.3802], ["O", "16f", 0.2402, 0.009, 0.5684]], "relaxed_in": "r²SCAN", "starting_structure": "a calculated one from the Materials Project"}, "ground_state": {"method": "r²SCAN", "program": "our DFT code", "energy_above_hull_meV_per_atom": 19, "magnetic_order": "none"}, "notes_on_the_results": {"notes": ["The band edges are HSE06's, by our DFT code, 5.7 eV apart. Aligned by the mean electrostatic potential, HSE06's valence-band top lies 0.80 eV below r²SCAN's, and its conduction-band bottom 0.37 eV above r²SCAN's, whose gap is 4.55 eV with the supercell's settings. Unless it is said below, a deep level stays put while those edges move, so its depth changes by that edge's shift.", "The defect's levels aren't settled, since at a charge of 0, −3 and −4 a run didn't finish or didn't settle, and at a charge of −6 the whole cell rearranged. Started from the same rearrangement, the perfect supercell gains nothing that matters in PBEsol, so the rearrangement is the defect's own, and reaches too far for this cell.", "The study goes on without counting those runs of the defect, so none of the numbers below is settled. That leaves no calculated state at a charge of −3 and −6, though one there may be stable. It may lie far lower, so any formation energy below may be far too high, and any charge beyond those that were calculated is a guess. As the Fermi level rises through the gap, the defect's charge goes from +2 to +1, then 0, then −2, then −4. (+2/+1) lies 1.20 eV above the valence-band top and 4.51 eV below the conduction-band bottom. (+1/0) lies 2.88 eV above the valence-band top and 2.83 eV below the conduction-band bottom. (0/−2) lies 3.62 eV above the valence-band top and 2.09 eV below the conduction-band bottom. It takes more than one electron at once (negative U), and there the charge −1 lies 0.23 eV higher. (−2/−4) isn't settled: at a charge of −3, a state that holds its hole may be missing. Whatever that state's energy, the charges −2 and −4 cross 4.26 eV above the valence-band top and 1.45 eV below the conduction-band bottom. The charge of −2 may not be stable at all, since the state at a charge of −3 may lie lower.", "At a charge of −4, one Na atom nearby moves 4.0 Å, into the empty site, and then has 4 O at 2.17 to 2.33 Å, and two O have formed a bond of 1.49 Å. At a charge of −2, one Na atom nearby moves 2.7 Å towards the site, and then has 4 O at 2.18 to 2.39 Å, and 3 atoms have between them formed 2 O–O bonds of 1.45 to 1.49 Å. At a charge of 0, one O atom nearby moves 1.6 Å, into the empty site, and then has 2 O at 1.45 Å, while one other O atom moves 1.6 Å towards the site, and 4 atoms have between them formed 3 O–O bonds of 1.45 Å. At a charge of +1, with one unpaired electron and 87% of the atoms' spin on three O, one O atom nearby moves 2.2 Å, into the empty site, and then has 1 O at 1.28 Å, while one other O atom moves 1.7 Å, and 4 atoms have between them formed 2 O–O bonds of 1.28 to 1.32 Å. At a charge of +2, one O atom nearby moves 1.8 Å, into the empty site, and then has 1 O at 1.24 Å, while one other O atom moves 1.7 Å, and 4 atoms have between them formed 2 O–O bonds of 1.24 Å.", "Formation energy, not settled: 5.39 eV with the Fermi level in mid-gap (1.33 eV at the valence-band top and −1.66 eV at the conduction-band bottom), under the conditions of growth that favour the defect most, with a chemical potential, counted from the element at 0 K, of −6.26 eV for Mo, in equilibrium with O₂ gas at 1000 K and 1 bar, solid LuPO₄ from the Materials Project, solid Na₂MoO₄ from the Materials Project, solid Lu₂O₃ from the Materials Project and solid Na₃Lu(PO₄)₂ (structure by analogy). Under the conditions that favour it least, it costs 6.18 eV more. Where the energy is below zero, the defect would form until it had moved the Fermi level. These energies put the crystal 19 meV per atom above its competing phases of other formulas, which is within the functional's error, so it is taken as level with them, which narrows the chemical potentials' range or fixes them.", "At a charge of 0 the defect can capture a hole from the valence-band top, which frees 2.88 eV. Its luminescence isn't settled, since its levels aren't, so these numbers are only for information. The atoms then rearrange, by 15.4 amu^½ Å in mass-weighted distance, and give 1.94 eV to phonons, so the emission peaks at 0.94 eV. Of that relaxation, 0.41 eV is the correction for the cell's size, mostly for the ions' polarisation beyond it. The motion and its forces are only those within the cell. An atom moves by 1.5 Å or more, so that distance is too long if a like site lies nearer. By the forces that set off that motion, the phonons' mean energy is 45 meV, and so the Huang–Rhys factor is 44. That makes the band 0.69 eV wide at half its height in the cold, and 0.83 eV at 300 K. The two states' parabolas cross 0.11 eV up, which is the classical barrier to capture without light. Any error in HSE06's gap passes into these energies.", "At a charge of 0, −2, −4 and −6 at least one starting structure didn't settle, or rearranged the whole cell, and is left out. At a charge of −4 or above, the vacancy's holes can bond the anions around it in many ways. So further starting structures brought those anions together, or moved one towards the empty site. The most promising new structures, if any, were also relaxed in r²SCAN, and count where it finds them clearly lower. A still lower one isn't ruled out.", "These further numbers aren't settled. A state at a charge of −6 isn't counted, since the whole cell rearranged. If it is counted, then by r²SCAN's own states, at +2, +1, 0, −1, −2, −4 and −6, (−2/−6) lies 1.59 eV below the conduction-band bottom. With a calculated band mass of 7.1 free-electron masses, a hydrogen-like model would bind the hole at a charge of −3 by roughly 11 eV, though it doesn't hold for so tight an orbit.", "At a charge of −4 it has in effect become Na on Mo's site beside a vacancy of Na. No barrier to that change was calculated, so a plain vacancy may persist, with other levels. Only the nearest neighbours are listed, so longer bonds may be left out."], "on_the_method": {"known_error": "This sort of defect wasn't checked systematically, but donors' levels deeper than 0.1 eV were 0.4 eV from measured ones on average, and anion vacancies' 0.6 eV; formation energies were 0.5 eV off for Schottky and Frenkel pairs, nearly all in halides, and a like calculation of neutral oxygen vacancies was 0.8 eV off."}}, "run_times": {"this_property": ["Our DFT code, r²SCAN single point (52 atoms, 16 k-points): 37 s on 4 vCPUs (Intel Xeon).", "Our DFT code, HSE06 single point with band energies (52 atoms, 16 k-points, bands at 2 k-points): 4.6 min on 32 vCPUs (Intel Xeon).", "Our DFT code, r²SCAN single point with band energies (52 atoms, 45 k-points, bands at 4 k-points): 22 s on 16 vCPUs (Intel Xeon).", "Our DFT code, r²SCAN DFPT Γ-point phonons, permittivity and Born charges with their ground state (52 atoms, 16 k-points, further k-points of its own for the field's response): 9.2 min on 16 vCPUs (Intel Xeon).", "pydefect, finite-size charge corrections, 51 runs: 2 to 3 s each on 4 vCPUs, summing to 2.1 min.", "Its runs, timed or not, include those on the perfect crystal, and any on an element, but not those behind its hull of competing phases."]}}